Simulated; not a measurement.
{"formula": "CN", "space_group": "Pnnm", "property": "effective masses", "method": {"name": "r²SCAN without spin–orbit coupling or phonons, as the bare bands' conductivity masses, averaged over each edge's carriers at 300 K", "program": "The DFT code and BoltzTraP2 26.3.1", "known_error": "In our tests against HSE06 with spin–orbit coupling, r²SCAN's mean masses were 8% off for the electrons of 12 semiconductors and 13% off for the holes of nine, which were mostly too light."}, "notes": ["A carrier's mass is the harmonic mean over directions.", "The distance to the next band is the least at one k-point, among the states within 0.1 eV of the edge.", "Coordinates of k are in the reciprocal axes of the conventional cell.", "The remaining notes are on the crystal's structure and ground state.", "The gap in r²SCAN is typically 20 to 30% too narrow, by our tests."], "values": {"electron_mass_mₑ": 0.96, "electron_masses_by_direction_mₑ": {"along b": 0.54, "along c": 1.1, "along a": 3.2}, "electron_density_of_states_mass_mₑ": 3.1, "effective_density_of_conduction_states_at_300_K_per_cm3": 1.3e+20, "conduction_bottom_at": "zone-boundary point k = (0, 0.5, 0.5)", "distance_to_the_next_conduction_band_eV": 0.0, "hole_mass_mₑ": 0.62, "hole_masses_by_direction_mₑ": {"along b": 0.39, "along a": 0.61, "along c": 1.6}, "hole_density_of_states_mass_mₑ": 0.72, "effective_density_of_valence_states_at_300_K_per_cm3": 1.5e+19, "valence_top_at": "Γ", "distance_to_the_next_valence_band_eV": 1.48}, "structure": {"cell": {"a": 3.933, "b": 5.293, "c": 2.363}, "sites": [["C", "4g", 0.0493, 0.1458, 0], ["N", "4g", 0.2572, 0.6917, 0]], "relaxed_in": "r²SCAN", "starting_structure": "a calculated one from the Materials Cloud three-dimensional crystals database, as copied in the data set Massive Atomic Diversity"}, "ground_state": {"method": "r²SCAN", "program": "dft", "energy_above_hull_meV_per_atom": 404, "magnetic_order": "none"}, "notes_on_the_results": {"notes": ["Two bands meet at the conduction bottom."]}, "run_times": {"this_property": ["r²SCAN single point with band energies, 5 runs (8 atoms, 168 k-points): from 3 s (bands at 189 k-points) to 4 s (bands at 320 k-points) on 4 vCPUs (AMD EPYC), summing to 18 s.", "BoltzTraP2, band interpolation and Boltzmann transport (8 atoms, 3 bands, 686 irreducible k-points): 15 s on 4 vCPUs (AMD EPYC).", "Together these used 2.2 vCPU-minutes."]}}